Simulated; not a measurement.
{"formula": "Ca3Ga2Ge4", "space_group": "C2/m", "property": "relaxed structure and formation energy", "method": {"name": "r²SCAN", "program": "dft", "known_error": "On alloys and other crystals with few anions or none in our tests, it missed measured formation enthalpies by 0.05 eV per atom and volumes by 1.5% on average. Its competing phases and elements may have used any of our builds. Put on one zero, their energies agreed within 0.13 meV per atom in nine of ten, but about one magnetic run in fifty ended in another state."}, "notes": ["A learned potential took the relaxation's first steps, and DFT finished it. No distortion of lower symmetry was looked for, except any that an order of spins or orbitals brings, so the crystal may be unstable against one.", "The hull is built from a list of measured and predicted phases of these elements, in the same method. Most of those were relaxed by a learned potential and then loosely by DFT, which in a few left the potential's cell as it was.", "The states at the Fermi level are averaged over about 0.1 eV.", "A label such as Ca1 counts that element's sites, in the structure's order.", "The formation energy is relative to fcc Ca, α-Ga and diamond Ge.", "Our list of phases has no other structure of this formula, so none was compared."], "values": {"formation_energy_eV_per_atom": -0.549, "energy_above_hull_meV_per_atom": 50, "cohesive_energy_eV_per_atom": 3.6, "band_gap_eV": 0.0, "states_at_fermi_level_per_eV_per_atom": 0.08, "unenhanced_sommerfeld_coefficient_mJ_per_K2_per_mol_of_atoms": 0.18, "density_g_per_cm3": 4.58, "volume_Å3_per_atom": 22.19, "magnetic_order": "none", "dimensions_of_bonding": 3, "is_polar": false, "nearest_neighbours_Å": {"Ga–Ge": 2.5, "Ge–Ge": 2.57, "Ca–Ge": 2.95}, "neighbours": {"Ca1": "6 Ge (4 at 3.11 and 2 at 3.17 Å) [octahedron, angles 81 to 99°; 2 more Ge at 3.71 Å]", "Ca2": "7 Ge (1 at 2.95, 2 at 3.11 and 4 at 3.27 Å), 3 Ga (2 at 3.09 and 1 at 3.55 Å) and 1 Ca at 3.43 Å [1 more Ge at 3.79 Å]", "Ga": "4 Ge (2 at 2.50, 1 at 2.58 and 1 at 2.72 Å), 3 Ca (2 at 3.09 and 1 at 3.55 Å) and 2 Ga at 3.28 Å", "Ge1": "3 Ga (2 at 2.50 and 1 at 2.72 Å) and 5 Ca (2 at 3.11, 1 at 3.17 and 2 at 3.27 Å) [1 more Ca at 3.79 Å]", "Ge2": "2 Ge at 2.57 Å, 1 Ga at 2.58 Å and 5 Ca (1 at 2.95, 2 at 3.11 and 2 at 3.27 Å) [1 more Ca at 3.71 Å]"}, "lowest_mixture_of_other_formulas": [{"formula": "CaGaGe", "space_group": "P6_3/mmc", "share_of_atoms": 0.667, "formation_energy_eV_per_atom": -0.619, "structure_is_from": "the Materials Project"}, {"formula": "CaGe2", "space_group": "R-3m", "share_of_atoms": 0.333, "formation_energy_eV_per_atom": -0.56, "structure_is_from": "the Materials Project"}], "energy_above_that_mixture_meV_per_atom": 50}, "structure": {"cell": {"a": 12.04, "b": 4.054, "c": 8.733, "beta": 110.47}, "sites": [["Ca", "2a", 0, 0, 0], ["Ca", "4i", 0.3882, 0, 0.3127], ["Ga", "4i", 0.2971, 0, 0.6576], ["Ge", "4i", 0.0968, 0, 0.3874], ["Ge", "4i", 0.2943, 0, 0.9516]], "relaxed_in": "r²SCAN", "before_relaxation": {"source": "a calculated one from the Alexandria database", "space_group": "C2/m", "cell": {"a": 11.927, "b": 4.135, "c": 8.815, "beta": 110.05}, "sites": [["Ca", "2a", 0, 0, 0], ["Ca", "4i", 0.3859, 0, 0.3104], ["Ga", "4i", 0.2985, 0, 0.6546], ["Ge", "4i", 0.0921, 0, 0.3892], ["Ge", "4i", 0.2944, 0, 0.9505]]}}, "notes_on_the_results": {"notes": ["No moments survive from a start with parallel spins.", "It has no gap, as the valence and conduction bands overlap, by at least 0.32 eV."]}, "run_times": {"relaxation_and_ground_state": ["The learned potential PET-MAD, first guess at the structure, which DFT may not use (9 atoms): 12 s on 4 vCPUs (AMD EPYC).", "r²SCAN single point, 2 runs (9 atoms): 11 s (180 k-points, light settings) and 15 s (60 k-points, spin-polarised) on 4 vCPUs (AMD EPYC).", "r²SCAN single point, 2 runs (9 atoms): 8 s (180 k-points, spin-polarised, light settings) and 11 s (480 k-points) on 16 vCPUs (AMD EPYC).", "r²SCAN relaxation, 2 runs (9 atoms): 12 s (108 k-points, 7 steps) and 13 s (225 k-points, 5 steps) on 16 vCPUs (AMD EPYC).", "r²SCAN single point with band energies (9 atoms, 240 k-points, bands at 314 k-points): 19 s on 16 vCPUs (AMD EPYC).", "r²SCAN single point with band energies, 2 runs (9 atoms, 240 k-points): 20 s (bands at 20 k-points) and 22 s (bands at 25 k-points) on 4 vCPUs (AMD EPYC).", "Together these used 22 vCPU-minutes."]}}